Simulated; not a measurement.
{"formula": "GeO2", "space_group": "P4_2/mnm", "property": "a dopant's or impurity's charge states, levels and formation energy", "of": {"defect": "Si on O's site"}, "series": ["Guests on O's site in GeO2 (P4_2/mnm)", "Si on O's site in different crystals"], "results": {"r²SCAN": {"method": {"name": "r²SCAN supercell at one k-point, searched from several starting structures in PBEsol, corrected for its size, and set against HSE06's band edges, with the energies of the states that are stable or nearly so from a larger supercell of 234 atoms", "program": "VASP 6.6.1 for the supercells and the alignment of the band edges, and our DFT code for the host's permittivities, gap in HSE06 and competing phases, with our own scripts for the search, the relaxations and the size correction", "known_error": "As it's run here, against 16 measured levels of s and p elements on a site (12 in Si or Ge), this method was 0.09 eV off on average, or 7% of the gap (34% at worst), where guessing mid-gap is 31% off. That passed our mark. It gave no value for 2 more. The tests of the method as it's run here weren't blind: the calculation, and our rules for which values count, were refined after results on those cases had been seen, though nothing was fitted to them. Formation energies were checked only for 8 interstitial 3d metals in Si, and were 0.43 eV (16%) from measured ones on average, and mostly too low.", "formation_energies": "They are VASP's, all lowered by 0.50 eV, which is our DFT code's difference from it on single points at a charge of +4, each with its own elements. That is because VASP's PAW files here are lighter. At a charge of +6 the shifted energy still lies about 0.31 eV above our DFT code's. The codes' difference can change with the guest's valence and bonds, so at another charge most of that shift may not apply."}, "values": {"host_band_gap_in_HSE06_eV": 3.76, "stable_charges": [6, 4, 2, 1], "further_charges_may_be_stable": true, "transition_levels": [{"charges": "+6/+4", "above_valence_band_eV": 1.36, "below_conduction_band_eV": 2.4}, {"charges": "+4/+2", "above_valence_band_eV": 2.5, "below_conduction_band_eV": 1.26}, {"charges": "+2/+1", "above_valence_band_eV": null, "below_conduction_band_eV": null}], "formation_energy_with_fermi_level_at_valence_band_top_eV": {"+6": -5.49, "+5": -3.91, "+4": -2.77, "+3": 0.04, "+2": 2.23, "+1": null}, "formation_energy_with_fermi_level_in_mid_gap_eV": 4.74, "growth_for_these_energies": {"favours_the_defect": "most", "chemical_potentials_from_elements_at_0_K_eV": {"Si": -3.61, "O": -2.73}, "in_equilibrium_with": ["elemental Ge", "solid SiO₂ from the Materials Project"]}, "unpaired_electrons": {"+6": 0, "+4": 0, "+2": 0, "+1": 1}, "capture_of_a_carrier": {"charge_before": 6, "captures": "electron", "zero_phonon_line_eV": 2.18, "relaxation_energy_eV": 0.96, "mean_phonon_energy_meV": 46, "huang_rhys_factor": 20.9, "classical_barrier_to_nonradiative_capture_eV": 0.39, "emission_peak_if_radiative_eV": 1.22, "emission_width_at_300_K_eV": 0.58}}, "bader_charges": {"method": "Bader's partition of r²SCAN's density in our DFT code, on VASP's structures and spins, in units of e. They are usually much smaller than formal charges.", "by_the_cell's_charge": {"+6": {"guest": 3.33, "atom_that_it_replaces": -1.3, "nearest_neighbours": [{"element": "O", "count": 6, "mean_charge": -1.41, "in_the_perfect_crystal": -1.3}]}, "+4": {"guest": 2.1, "atom_that_it_replaces": -1.3, "nearest_neighbours": [{"element": "O", "count": 3, "mean_charge": -1.45, "in_the_perfect_crystal": -1.31}]}, "+2": {"guest": 2.23, "atom_that_it_replaces": -1.3, "nearest_neighbours": [{"element": "O", "count": 3, "mean_charge": -1.43, "in_the_perfect_crystal": -1.31}]}}}, "second_code": {"method": "Our DFT code repeated the stable states in r²SCAN as single points on VASP's structures and spins, with its own PAW files and its own energies of the elements. It then searched each for a lower electronic state, with the spin free and the atoms held. The structures, the band edges, any change in a larger supercell and any hydrogen-like estimate are taken from the first calculation, so those aren't checked. For a localised carrier only the closed shell at its structure was repeated, since its energy is taken from that.", "levels_above_valence_band": {"(+6/+4)": {"VASP_eV": 1.36, "dft_eV": 1.51, "difference_as_percent_of_the_gap": 4.2}, "(+4/+2)": {"VASP_eV": 2.5, "dft_eV": 2.56, "difference_as_percent_of_the_gap": 1.8}}, "formation_energy_from_the_elements_in_mid_gap": {"dft_eV": 3.86, "difference_as_percent": -11.5}, "search_by_charge": {"+6": "It found no state more than 0.05 eV lower.", "+4": "It found no state more than 0.05 eV lower.", "+2": "It found no state more than 0.05 eV lower."}}, "g0w0": {"method": "Our DFT code ran G₀W₀ from r²SCAN, without spin–orbit coupling, on the host's own cell, with a k-mesh of 5×3×3, and on the defect's closed shells, with the supercell's 96 sites and one k-point. A closed shell's quasiparticle gives the level with the atoms held, and our own code corrects that for the cell's size, taking its charge as a point. VASP's energy of the relaxation that follows is added where an electron leaves, and subtracted where one arrives. A level that takes several electrons at once is the mean of its steps. These levels weren't converged in the cell's size or checked against measurements, and a d or f level can depend strongly on the functional from which G₀W₀ starts.", "host's_gap_eV": 4.47, "levels": {"(+6/+4)": {"r²SCAN's_level_as_percent_of_HSE06's_gap": 36, "no_value_in_G₀W₀": "Some of the charge went to a band."}, "(+4/+2)": {"r²SCAN's_level_as_percent_of_HSE06's_gap": 67, "G₀W₀'s_level_above_its_valence_band_eV": 2.8, "as_percent_of_its_gap": 63, "steps": [{"from_charge": 4, "to_charge": 3, "G₀W₀'s_level_with_the_atoms_held_eV": 4.16, "r²SCAN's_relaxation_energy_eV": 0.74, "change_in_a_larger_supercell_eV": -0.14}, {"from_charge": 2, "to_charge": 3, "G₀W₀'s_level_with_the_atoms_held_eV": 1.33, "r²SCAN's_relaxation_energy_eV": 0.96, "change_in_a_larger_supercell_eV": 0.03}]}}}}, "HSE06": {"method": {"name": "HSE06 supercell at one k-point, with the atoms relaxed from where r²SCAN left them after a search in PBEsol, and corrected for its size, with r²SCAN's changes of energy in a larger supercell of 234 atoms", "program": "Our DFT code, after the semilocal runs in VASP 6.6.1, with our own scripts for the search, the relaxations and the size correction", "known_error": "As it's run here, against 18 measured levels of s and p elements on a site (13 in Si or Ge), this method was 0.08 eV off on average, or 9% of the gap (36% at worst), and mostly too high, where guessing mid-gap is 32% off. That passed our mark. The tests of the method as it's run here weren't blind: the calculation, and our rules for which values count, were refined after results on those cases had been seen, though nothing was fitted to them."}, "values": {"host_band_gap_eV": 3.78, "stable_charges": [6, 4, 2, 0], "further_charges_may_be_stable": true, "transition_levels": [{"charges": "+6/+4", "above_valence_band_eV": 1.6, "below_conduction_band_eV": 2.18}, {"charges": "+4/+2", "above_valence_band_eV": 2.61, "below_conduction_band_eV": 1.17}, {"charges": "+2/0", "above_valence_band_eV": 3.33, "below_conduction_band_eV": 0.44}]}}, "DD-RSH-CAM": {"method": {"name": "DD-RSH-CAM supercell at one k-point, with the atoms relaxed from where r²SCAN left them after a search in PBEsol, and corrected for its size, with r²SCAN's changes of energy in a larger supercell of 234 atoms", "program": "Our DFT code, after the semilocal runs in VASP 6.6.1, with our own scripts for the search, the relaxations and the size correction", "known_error": "As it's run here, against 16 measured levels of s and p elements on a site (13 in Si or Ge), this method was 0.10 eV off on average, or 10% of the gap (42% at worst), and mostly too high, where guessing mid-gap is 31% off. That passed our mark. It gave no value for 2 more. The tests of the method as it's run here weren't blind: the calculation, and our rules for which values count, were refined after results on those cases had been seen, though nothing was fitted to them."}, "values": {"host_band_gap_eV": 5.19, "stable_charges": [6, 4, 2, 0], "further_charges_may_be_stable": true, "transition_levels": [{"charges": "+6/+4", "above_valence_band_eV": 2.68, "below_conduction_band_eV": 2.51}, {"charges": "+4/+2", "above_valence_band_eV": 3.7}, {"charges": "+2/0", "above_valence_band_eV": 4.38, "below_conduction_band_eV": 0.81}]}}}, "formation_energy_from_the_elements_in_mid_gap": {"about": "The guest comes from its element at 0 K, and any atom that it replaces returns to its own, so no compound limits their chemical potentials. The Fermi level is in the middle of HSE06's gap, and each method has its own lowest charge there. The elements have r²SCAN's structures and magnetic orders in each method, but for weak moments and moves worth under 0.05 eV, and any change that r²SCAN found in a larger supercell is added in each. Unless it's noted otherwise, the r²SCAN and rev-vdW-DF2 values are VASP's, shifted by our DFT code's difference from it on single points in r²SCAN. The HSE06 value comes from the same code and supercells as its levels, with no dispersion forces. The rev-vdW-DF2 value comes from single points in VASP on r²SCAN's structures and spins, at each charge within 0.5 eV of the lowest in r²SCAN. HSE06's and rev-vdW-DF2's formation energies haven't been checked against measurements. The shift of VASP's values is 0.50 eV downwards.", "r²SCAN": {"program": "VASP, shifted towards our DFT code", "charge": 4, "energy_eV": 3.86}, "HSE06": {"program": "our DFT code", "charge": 4, "energy_eV": 3.54, "by_charge_with_fermi_level_at_valence_band_top_eV": {"+6": -7.21, "+4": -4.01, "+2": 1.21, "0": 7.87}}, "rev-vdW-DF2": {"program": "VASP, shifted towards our DFT code", "charge": 4, "energy_eV": 3.45}, "agreement": {"on_the_sign": "they agree", "spread_eV": 0.41, "spread_as_percent_of_the_mean_size": 11}}, "explaining_quantities": {"about": "These are for the first supercell, and the charges that came out stable, except those whose energy is only an estimate. Each functional relaxes from the last one's structure, and stops once it's predicted to gain under 8 meV more (16 in r²SCAN, after its first step), so distances may be a few hundredths of an Å off its own minimum, or still the last one's. One k-point can split bonds that should be equal, by as much as 6% for a soft centre in a narrow gap, and so a splitting of that size doesn't show a real distortion. A guest's move off its site may be false too. Orbitals are Kohn–Sham ones at the supercell's one k-point, which misses the band edges, and count from that functional's own valence-band top with no correction for the cell's charge, so they aren't transition levels. The nearest atoms needn't all be bonded.", "host_band_edges_on_r²SCAN's_structure_with_the_mean_potentials_aligned": {"r²SCAN": {"valence_band_top_eV": 0.0, "conduction_band_bottom_eV": 2.48}, "HSE06": {"valence_band_top_eV": -0.94, "conduction_band_bottom_eV": 2.82}}, "host_static_permittivity_in_r²SCAN_principal_values": [10.5, 14.3, 14.3], "r²SCAN": {"moments_and_shares": "within VASP's atomic spheres", "nearest_atoms_of_the_replaced_atom_Å": {"Ge": [1.88, 1.88, 1.9]}, "by_charge": {"+6": {"nearest_atoms_Å": {"O": [1.68, 1.68, 1.82, 1.83, 1.83, 1.87]}, "guest_off_its_site_Å": 1.57, "largest_move_of_a_host_atom_Å": 2.87, "the_cell's_moment_μB": 0, "highest_filled_orbital": {"eV": -0.34, "percent_on_the_guest": 0}, "lowest_empty_orbital": {"eV": 2.62, "percent_on_the_guest": 0}}, "+4": {"nearest_atoms_Å": {"O": [1.69, 1.69, 1.79]}, "guest_off_its_site_Å": 1.37, "largest_move_of_a_host_atom_Å": 1.66, "the_cell's_moment_μB": 0, "highest_filled_orbital": {"eV": -0.09, "percent_on_the_guest": 18}, "lowest_empty_orbital": {"eV": 3.26, "percent_on_the_guest": 1}}, "+2": {"nearest_atoms_Å": {"O": [1.75, 1.76, 1.86]}, "guest_off_its_site_Å": 1.34, "largest_move_of_a_host_atom_Å": 0.77, "the_cell's_moment_μB": 0, "highest_filled_orbital": {"eV": 1.5, "percent_on_the_guest": 7}, "lowest_empty_orbital": {"eV": 3.18, "percent_on_the_guest": 2}}, "+1": {"is_settled": false, "nearest_atoms_Å": {"O": [1.81, 1.81, 1.91], "Ge": [2.19]}, "guest_off_its_site_Å": 1.19, "largest_move_of_a_host_atom_Å": 0.77, "percent_of_the_trapped_carrier_on_the_guest": 4}}}, "HSE06": {"moments_and_shares": "Hirshfeld's and Voronoi's, in our DFT code", "nearest_atoms_of_the_replaced_atom_Å": {"Ge": [1.88, 1.88, 1.91]}, "by_charge": {"+6": {"nearest_atoms_Å": {"O": [1.68, 1.68, 1.82, 1.83, 1.83, 1.87]}, "guest_off_its_site_Å": 1.56, "largest_move_of_a_host_atom_Å": 2.88, "the_cell's_moment_μB": 0, "highest_filled_orbital": {"eV": -0.34, "percent_on_the_guest": 0}, "lowest_empty_orbital": {"eV": 4.08, "percent_on_the_guest": 0}}, "+4": {"nearest_atoms_Å": {"O": [1.7, 1.7, 1.76]}, "guest_off_its_site_Å": 1.38, "largest_move_of_a_host_atom_Å": 1.55, "the_cell's_moment_μB": 0, "highest_filled_orbital": {"eV": 0.42, "percent_on_the_guest": 32}, "lowest_empty_orbital": {"eV": 4.62, "percent_on_the_guest": 4}}, "+2": {"nearest_atoms_Å": {"O": [1.75, 1.75, 1.84], "Ge": [2.19]}, "guest_off_its_site_Å": 1.37, "largest_move_of_a_host_atom_Å": 0.78, "the_cell's_moment_μB": 0, "highest_filled_orbital": {"eV": 2.03, "percent_on_the_guest": 17}, "lowest_empty_orbital": {"eV": 4.5, "percent_on_the_guest": 6}}, "0": {"nearest_atoms_Å": {"O": [1.83, 1.89, 1.92], "Ge": [2.24, 2.25]}, "guest_off_its_site_Å": 1.15, "largest_move_of_a_host_atom_Å": 0.4, "the_cell's_moment_μB": 0, "highest_filled_orbital": {"eV": 2.51, "percent_on_the_guest": 15}, "lowest_empty_orbital": {"eV": 5.05, "percent_on_the_guest": 2}}}}, "DD-RSH-CAM": {"moments_and_shares": "Hirshfeld's and Voronoi's, in our DFT code", "nearest_atoms_of_the_replaced_atom_Å": {"Ge": [1.87, 1.87, 1.92]}, "by_charge": {"+6": {"nearest_atoms_Å": {"O": [1.67, 1.68, 1.81, 1.82, 1.82, 1.87]}, "guest_off_its_site_Å": 1.56, "largest_move_of_a_host_atom_Å": 2.89, "the_cell's_moment_μB": 0, "highest_filled_orbital": {"eV": -0.33, "percent_on_the_guest": 0}, "lowest_empty_orbital": {"eV": 5.61, "percent_on_the_guest": 0}}, "+4": {"nearest_atoms_Å": {"O": [1.69, 1.69, 1.74]}, "guest_off_its_site_Å": 1.42, "largest_move_of_a_host_atom_Å": 1.51, "the_cell's_moment_μB": 0, "highest_filled_orbital": {"eV": 0.98, "percent_on_the_guest": 36}, "lowest_empty_orbital": {"eV": 6.17, "percent_on_the_guest": 4}}, "+2": {"nearest_atoms_Å": {"O": [1.75, 1.75, 1.82]}, "guest_off_its_site_Å": 1.4, "largest_move_of_a_host_atom_Å": 0.8, "the_cell's_moment_μB": 0, "highest_filled_orbital": {"eV": 2.65, "percent_on_the_guest": 18}, "lowest_empty_orbital": {"eV": 6.01, "percent_on_the_guest": 6}}, "0": {"nearest_atoms_Å": {"O": [1.81, 1.88, 1.91], "Ge": [2.26]}, "guest_off_its_site_Å": 1.18, "largest_move_of_a_host_atom_Å": 0.43, "the_cell's_moment_μB": 0, "highest_filled_orbital": {"eV": 3.14, "percent_on_the_guest": 16}, "lowest_empty_orbital": {"eV": 6.58, "percent_on_the_guest": 2}}}}}, "structure": {"host": {"relaxed_in": "r²SCAN", "relaxed_by": "our DFT code", "cell": {"a": 4.412, "c": 2.87}, "sites": [["Ge", "2a", 0, 0, 0], ["O", "4f", 0.3061, 0.3061, 0]], "starting_structure": "a measured one from the Crystallography Open Database"}, "defect_in_r²SCAN": {"supercell_vectors_Å": [[0.0, 8.823, -5.74], [8.823, 0.0, -5.74], [-8.823, 0.0, -5.74]], "the_16_nearest_atoms_from_the_guest_by_charge_Å": {"+6": [["O", -1.41, 0.91, 0.01], ["O", 1.43, -0.89, -0.04], ["O", 0.76, 1.04, 1.29], ["O", -0.72, -1.15, -1.22], ["O", 0.66, 1.18, -1.23], ["O", -0.68, -1.18, 1.28], ["Ge", -0.01, -2.56, -0.04], ["Ge", -0.07, 2.59, -0.08], ["Ge", 2.48, 0.14, 1.29], ["Ge", 2.35, -0.03, -1.55], ["Ge", -2.42, 0.03, 1.46], ["Ge", -2.4, 0.01, -1.51], ["O", -3.1, -0.86, -0.02], ["O", 3.09, 0.94, -0.15], ["O", -1.41, 0.86, 2.8], ["O", 1.33, -0.84, -2.87]], "+4": [["O", -0.78, -0.6, -1.38], ["O", -0.78, -0.6, 1.38], ["O", -1.16, 1.36, 0.0], ["O", 0.84, 1.98, 1.42], ["O", 0.84, 1.98, -1.42], ["Ge", 2.25, 0.67, 1.48], ["Ge", 2.26, 0.67, -1.48], ["Ge", -2.28, 0.65, -1.49], ["Ge", -2.29, 0.65, 1.49], ["Ge", 0.05, 2.98, 0.0], ["O", 0.93, -2.48, 1.43], ["O", 0.93, -2.49, -1.43], ["O", -3.05, -0.2, 0.0], ["O", 1.35, -0.24, 2.85], ["O", 1.35, -0.23, -2.85], ["Ge", 0.15, -3.22, 0.0]], "+2": [["O", -0.83, -0.44, -1.47], ["O", -0.83, -0.44, 1.48], ["O", -1.18, 1.43, 0.01], ["Ge", 0.3, -2.17, 0.0], ["O", 0.8, 2.08, -1.41], ["O", 0.8, 2.08, 1.42], ["Ge", 2.22, 0.8, -1.43], ["Ge", 2.23, 0.8, 1.45], ["Ge", -2.32, 0.74, -1.5], ["Ge", -2.31, 0.74, 1.51], ["Ge", 0.01, 3.07, 0.01], ["O", -3.07, -0.1, 0.01], ["O", 1.34, -0.13, -2.85], ["O", 0.85, -2.54, 1.67], ["O", 0.85, -2.55, -1.66], ["O", 1.34, -0.12, 2.87]], "+1, not settled": [["O", -0.95, -0.46, 1.47], ["O", -0.95, -0.46, -1.47], ["O", -1.28, 1.42, 0.0], ["Ge", 0.14, -2.18, 0.0], ["Ge", 2.0, 0.73, 1.42], ["Ge", 2.0, 0.73, -1.43], ["O", 0.67, 2.16, -1.44], ["O", 0.67, 2.16, 1.44], ["Ge", -2.42, 0.72, 1.49], ["Ge", -2.42, 0.72, -1.49], ["Ge", -0.13, 3.07, 0.0], ["O", 0.71, -2.55, 1.66], ["O", 0.71, -2.55, -1.67], ["O", 1.18, -0.16, 2.93], ["O", 1.18, -0.16, -2.94], ["O", -3.2, -0.11, 0.0]]}}}, "notes": {"on all the methods": ["Charges from +6 to −2 were calculated, in a supercell of 96 atoms whose images lie 10.5 Å apart. There, at one mean-value k-point, away from Γ, VASP relaxed 137 defect structures with PBEsol, and then, with r²SCAN, the best at each charge that the defect held. A relaxation stops, often at its first step in the second functional, once it is predicted to gain under 4 meV more in the first or 8 meV in the second (16 after its first step), and that gain is counted. One that runs out of steps may have up to 50 meV left. The size correction (after Kumagai and Oba) uses a static permittivity of 10.5 to 14.3 by axis. Of the structures in PBEsol, 76 began from random distortions, at charges of +6, +5, +4, +3, +2, +1 and 0. Where PBEsol left other forms near the best there, the lowest few were relaxed in r²SCAN too. Last, nine in PBEsol began from the best structure of a nearby charge, which led to a lower state at a charge of +4. That stage, with its finds carried to nearby charges, lowered the first supercell's own state by 0.51 eV at +4 and 0.07 eV at 0.", "Only the nearest neighbours are listed, so longer bonds may be left out.", "Every value leaves out spin–orbit coupling, which in r²SCAN hardly changes the host's gap.", "The host was relaxed with its symmetry kept. On a coarser k-mesh that both codes took, VASP's gap with the supercell's PAW files differs from our DFT code's in HSE06 by −0.042 eV (−1.1%), and in DD-RSH-CAM by −0.134 eV (−2.6%). The conduction-band bottom is set by our DFT code's gap, so depths below it from VASP's cells would change by as much against VASP's own.", "DD-RSH-CAM's share of exact exchange comes from the electronic permittivity in r²SCAN, and wasn't made self-consistent. Fitted to the screening in the random-phase approximation on r²SCAN's bands, its inverse range is 1.53 Å⁻¹.", "The search can still miss a lower structure. In 91 settled defects of a random sample, twelve further random starting structures at each charge that they held lowered the least energy at some Fermi level by over 0.1 eV in 11, in r²SCAN's first supercell. The median of those falls was 0.4 eV (17% of the gap), and the largest 1.9 eV. Counting unstable charges too, 27 of 424 states fell by over 0.1 eV. This record's values include no such further random structures.", "At a charge of 0, the search's last stage replaced its earlier state, for a gain of under 0.5 eV. That earlier state could still be the lower in a larger supercell or a hybrid.", "To scale any error here, 0.1 eV is 2.7% of this crystal's gap in HSE06. The tests and other runs of ours that the methods' notes cite mostly used earlier builds of the programs."], "on r²SCAN": ["Aligned by the mean electrostatic potential, HSE06's valence-band top lies 0.94 eV below r²SCAN's, and its conduction-band bottom 0.34 eV above r²SCAN's, whose gap is 2.48 eV with the supercell's settings. Unless it is said below, a deep level stays put while those edges move, so its depth changes by that edge's shift.", "With r²SCAN, VASP also relaxed the states that are stable or nearly so in a larger supercell, of 234 atoms whose images lie 13.5 Å apart, and corrected them likewise. That changed their energies by +0.02 eV at +6, −0.03 eV at +5, +0.06 eV at +4, −0.08 eV at +3, −0.05 eV at +2, −0.10 eV at +1, −0.12 eV at +1 with the electron trapped and −0.15 eV at 0. The results include those changes, while the structures and the relaxation that follows a capture are the first cell's. Any other charge takes the change of the nearest one that was repeated without a trapped carrier. Counting from the valence-band top, the first cell alone gave (+6/+4) at 1.34 eV; (+4/+2) at 2.55 eV; (+2/+1) at 3.04 eV; (+1/0) not settled. Not all of that is settled.", "The level (+6/+4) takes more than one electron at once (negative U), and there the charge +5 lies 0.22 eV higher. The level (+4/+2) takes more than one electron at once (negative U), and there the charge +3 lies 0.31 eV higher. It isn't known whether the defect can turn negative.", "At a charge of +2, it has 3 O at 1.75 to 1.86 Å, where O had 3 Ge at 1.88 to 1.91 Å (of which 3 Ge are now 2.19 to 2.78 Å away), and lies 1.3 Å off the site, and one Ge atom has moved 0.8 Å off its site. At a charge of +4, it has 3 O at 1.69 to 1.79 Å, where O had 3 Ge at 1.88 to 1.91 Å (of which 3 Ge are now 2.78 to 3.22 Å away), and lies 1.4 Å off the site, and one Ge atom has moved 1.7 Å away from the defect's site. At a charge of +6, it has 6 O at 1.68 to 1.87 Å, where O had 3 Ge at 1.88 to 1.91 Å (of which 3 Ge are now 2.56 to 2.82 Å away), and lies 1.6 Å off the site, and one O atom has moved 2.9 Å towards the defect's site. At a charge of +1 the defect has the localised electron. 20% of its orbital is on one Ge, with 20% on another Ge nearby. The first Ge's 5 bonds to O, of 1.85 to 1.92 Å, lengthen by 0.03 Å. Two other bonds of 2.77 Å, each between one Ge and one Si, shorten by 0.21 Å.", "At a charge of 0 it or the atoms near it can rearrange, but the best such structure that was found misses being stable by 0.04 eV where it comes nearest: it has 3 O at 1.83 to 1.92 Å and 2 Ge at 2.23 Å, where O had 3 Ge at 1.88 to 1.91 Å (of which 1 Ge is now 2.48 Å away), and lies 1.1 Å off the site.", "At a charge of +6 the defect can capture an electron from the conduction-band bottom, which frees 2.18 eV. The atoms then move, by 2.6 amu^½ Å in mass-weighted distance, and give 0.96 eV to phonons, so the emission peaks at 1.22 eV. Of that relaxation, 0.21 eV is the correction for the cell's size, mostly for the ions' polarisation beyond it. The motion and its forces are only those within the cell. By the forces that set off that motion, the phonons' mean energy is 46 meV, and so the Huang–Rhys factor is 21. That makes the band 0.49 eV wide at half its height in the cold, and 0.58 eV at 300 K. The two states' parabolas cross 0.39 eV up, which is the classical barrier to capture without light. Any error in HSE06's gap passes into these energies. This capture is at the level (+6/+5), 1.58 eV above the valence-band top and 2.18 eV below the conduction-band bottom. That isn't among the levels above, since the state at a charge of +5 misses being stable by 0.22 eV where it comes nearest. In that state, with one unpaired electron and 40% of the atoms' spin on one Ge and one O, it has 6 O at 1.68 to 1.87 Å, where O had 3 Ge at 1.88 to 1.91 Å (of which 3 Ge are now 2.56 to 2.81 Å away), and lies 1.6 Å off the site, and one O atom has moved 2.9 Å towards the defect's site. Stiff modes rule the phonons' mean energy, so the Huang–Rhys factor is a lower bound. In our tests of an earlier version of this method in GaN, emission peaks were 0.15 to 0.9 eV too low, or 4 to 26% of its gap.", "At a charge of +6 the correction for the cell's size is 5.6 eV. It takes the charge as a point, and hasn't been tested here at so high a charge, so what rests on that state is less sure than usual.", "These further numbers aren't settled. By r²SCAN's own states, at +6, +5, +4, +3, +2, +1 and 0, without the trapped one, (+1/0) lies 0.29 eV below the conduction-band bottom.", "At a charge of +1 the electron is loosely trapped. In our tests such ones came out up to 1.1 eV deeper than in HSE06, so that charge's energy and levels aren't settled. Whether a charge more negative than +1 is stable isn't known, since that turns on an energy that this method can't give.", "These numbers aren't settled, and are only for information. With the Fermi level at the valence-band top, the formation energy came out at 5.19 eV at a charge of +1 and 8.93 eV or less at 0. A bound isn't a run's energy, but that of the next charge with a weakly bound carrier added. A localised carrier's energy is from an orbital of the distorted cell without it, and moves with its band edge from r²SCAN to HSE06. Counted from the valence-band top, the runs put the level (+2/+1) at 2.97 eV.", "O₂ is taken as no richer than at 1000 K and 1 bar, and all else is at 0 K. With the Fermi level less than 0.91 eV above the valence-band top its energy is below zero, so it would form until it had pushed the Fermi level back.", "The size correction reaches 5.6 eV in the first supercell, so the energy at a charge of +6, +5, +4 and +3 is less sure. HSE06 often makes so wide a gap too narrow, by a few tenths of an eV or, in the widest, by over 2 eV, so levels may lie further from one edge or both than is given, and one just inside the true gap may be missed. The edges' error also passes into the formation energies of charged states, and of those with a shallow or localised carrier.", "The chemical potentials rest on energies at 0 K in r²SCAN, by our DFT code, of the elements, the host and any competing phases, each relaxed within its symmetry and searched for lower magnetic states in small cells. Those phases were picked from lists of known and predicted crystals by earlier calculations and learned potentials' estimates, so one may have been missed. Unmeasured cells that seem to be only the host with a little of the guest weren't counted.", "Between the charges +4 and +2 this Si's Bader charge changes by only 0.13 e, so the carriers that make that difference probably lie mostly on the host's atoms."], "on HSE06": ["Our DFT code then relaxed the perfect cell and eight of the defect's structures in HSE06, on the same lattice. The perfect cell's atoms moved by up to 0.01 Å, which gained 0.04 eV, and the defect's structures were given the same moves beforehand. The valence-band top and the gap of 3.78 eV are HSE06's by our DFT code for the crystal's own cell, whose atoms were relaxed likewise, but on a k-mesh and with its symmetry kept. That widened the gap by 0.02 eV.", "At each structure's end our DFT code searched for a lower electronic state, with the net spin free. The atoms were held in that search, so it can miss a state that is lower only once they have moved. For the states that count it found none more than 0.03 eV lower.", "With r²SCAN, VASP also relaxed the states that are stable or nearly so in a larger supercell, of 234 atoms whose images lie 13.5 Å apart, and corrected them likewise. That changed their energies by +0.02 eV at +6, −0.03 eV at +5, +0.06 eV at +4, −0.08 eV at +3, −0.05 eV at +2, −0.12 eV at +1 and −0.15 eV at 0. HSE06 wasn't run in that cell, and its energies at those charges are given the same changes. Any other charge takes the change of the nearest one that was repeated without a trapped carrier. Where its own electron is spread and not trapped, that state takes the change of the one without it.", "As the Fermi level rises through the gap, the defect's charge goes from +6 to +4, then +2, then 0. (+6/+4) lies 1.60 eV above the valence-band top and 2.18 eV below the conduction-band bottom. It takes more than one electron at once (negative U), and there the charge +5 lies 0.28 eV higher. (+4/+2) lies 2.61 eV above the valence-band top and 1.17 eV below the conduction-band bottom. It takes more than one electron at once (negative U), and there the charge +3 lies 0.36 eV higher. (+2/0) lies 3.33 eV above the valence-band top and 0.44 eV below the conduction-band bottom. It takes more than one electron at once, but there the charge +1 lies 0.03 eV higher, so near that a negative U isn't shown. No negative state was found to be stable in the gap.", "Counting from the valence-band top, the study from r²SCAN's energies, in HSE06's gap of 3.76 eV on r²SCAN's structure, has (+6/+4) at 1.36 eV; (+4/+2) at 2.50 eV; (+2/+1) at 2.97 eV; (+1/0) not settled. That study's energy at a charge of +1 isn't plain r²SCAN's, whose self-interaction tends to spread a carrier. The trapped electron's energy is taken from its orbital, as calculated in the same structure without that carrier. Not all of that study's levels are settled.", "At a charge of 0, it has 3 O at 1.83 to 1.92 Å, where O had 3 Ge at 1.87 to 1.92 Å (of which 3 Ge are now 2.24 to 2.48 Å away), and lies 1.2 Å off the site. At a charge of +2, it has 3 O at 1.75 to 1.84 Å, where O had 3 Ge at 1.87 to 1.92 Å (of which 3 Ge are now 2.19 to 2.79 Å away), and lies 1.4 Å off the site, and one Ge atom has moved 0.8 Å off its site. At a charge of +4, it has 3 O at 1.70 to 1.76 Å, where O had 3 Ge at 1.87 to 1.92 Å (of which 3 Ge are now 2.79 to 3.12 Å away), and lies 1.4 Å off the site, and one Ge atom has moved 1.5 Å away from the defect's site. At a charge of +6, it has 6 O at 1.68 to 1.87 Å, where O had 3 Ge at 1.87 to 1.92 Å (of which 3 Ge are now 2.56 to 2.83 Å away), and lies 1.6 Å off the site, and one O atom has moved 2.9 Å towards the defect's site.", "The defect's own relaxation in HSE06 gained 0.08 eV at +6, 0.07 eV at +5, 0.12 eV at +4, 0.04 eV at +3, 0.06 eV at +2, 0.05 eV at +1 and 0.06 eV at 0. With self-interaction taken out, the study in r²SCAN traps an electron 0.79 eV from the conduction-band bottom, at a charge of +1. Methods can differ by half an eV or more on such a carrier, even on one structure.", "The following capture's numbers are only for information, and aren't settled, since one of its two states isn't counted as stable. At a charge of +6 the defect can capture an electron from the conduction-band bottom, which frees 1.90 eV. The atoms then move, by 2.6 amu^½ Å in mass-weighted distance, and give 0.97 eV to phonons, so the emission peaks at 0.93 eV. Of that relaxation, 0.22 eV is the correction for the cell's size, mostly for the ions' polarisation beyond it. The motion and its forces are only those within the cell. By the forces that set off that motion, the phonons' mean energy is 45 meV, and so the Huang–Rhys factor is 22. That makes the band 0.49 eV wide at half its height in the cold, and 0.59 eV at 300 K. The two states' parabolas cross 0.22 eV up, which is the classical barrier to capture without light. Any error in HSE06's gap passes into these energies. This capture is at the level (+6/+5), 1.87 eV above the valence-band top and 1.90 eV below the conduction-band bottom. That isn't among the levels above, since the state at a charge of +5 misses being stable by 0.28 eV where it comes nearest. In that state, with one unpaired electron and 33% of the atoms' spin on one Ge, it has 6 O at 1.68 to 1.88 Å, where O had 3 Ge at 1.87 to 1.92 Å (of which 3 Ge are now 2.56 to 2.82 Å away), and lies 1.6 Å off the site, and one O atom has moved 2.9 Å towards the defect's site.", "At a charge of +6 the correction for the cell's size is 4.4 eV. It takes the charge as a point, and hasn't been tested here at so high a charge, so what rests on that state is less sure than usual.", "HSE06 often makes so wide a gap too narrow, by a few tenths of an eV or, in the widest, by over 2 eV, so levels may lie further from one edge or both than is given, and one just inside the true gap may be missed."], "on DD-RSH-CAM": ["Our DFT code then relaxed the perfect cell and eight of the defect's structures in DD-RSH-CAM, on the same lattice. The perfect cell's atoms moved by up to 0.01 Å, which gained 0.12 eV, and the defect's structures were given the same moves beforehand. The valence-band top and the gap of 5.19 eV are DD-RSH-CAM's by our DFT code for the crystal's own cell, whose atoms were relaxed likewise, but on a k-mesh and with its symmetry kept. That widened the gap by 0.04 eV. DD-RSH-CAM's share of exact exchange falls from 100% at short range to 25% at long range, which is the inverse of the crystal's electronic permittivity, and is half way between at 0.3 Å.", "At each structure's end our DFT code searched for a lower electronic state, with the net spin free. The atoms were held in that search, so it can miss a state that is lower only once they have moved. For the states that count it found none more than 0.03 eV lower.", "With r²SCAN, VASP also relaxed the states that are stable or nearly so in a larger supercell, of 234 atoms whose images lie 13.5 Å apart, and corrected them likewise. That changed their energies by +0.02 eV at +6, −0.03 eV at +5, +0.06 eV at +4, −0.08 eV at +3, −0.05 eV at +2, −0.12 eV at +1 and −0.15 eV at 0. DD-RSH-CAM wasn't run in that cell, and its energies at those charges are given the same changes. Any other charge takes the change of the nearest one that was repeated without a trapped carrier. Where its own electron is spread and not trapped, that state takes the change of the one without it.", "As the Fermi level rises through the gap, the defect's charge goes from +6 to +4, then +2, then 0. (+6/+4) lies 2.68 eV above the valence-band top and 2.51 eV below the conduction-band bottom. It takes more than one electron at once (negative U), and there the charge +3 lies 0.38 eV higher. (+2/0) lies 4.38 eV above the valence-band top and 0.81 eV below the conduction-band bottom. It takes more than one electron at once, but there the charge +1 lies 0.08 eV higher, so near that a negative U isn't shown. No negative state was found to be stable in the gap.", "Counting from the valence-band top, the study from r²SCAN's energies, in HSE06's gap of 3.8 eV, has (+6/+4) at 1.36 eV; (+4/+2) at 2.50 eV; (+2/+1) at 2.97 eV; (+1/0) not settled. That puts (+6/+4) 2.40 eV, (+4/+2) 1.26 eV and (+2/+1) 0.79 eV below HSE06's conduction-band bottom. That study's energy at a charge of +1 isn't plain r²SCAN's, whose self-interaction tends to spread a carrier. The trapped electron's energy is taken from its orbital, as calculated in the same structure without that carrier. Not all of that study's levels are settled.", "At a charge of 0, it has 3 O at 1.81 to 1.91 Å, where O had 3 Ge at 1.87 to 1.92 Å (of which 3 Ge are now 2.26 to 2.52 Å away), and lies 1.2 Å off the site. At a charge of +2, it has 3 O at 1.75 to 1.82 Å, where O had 3 Ge at 1.87 to 1.92 Å (of which 3 Ge are now 2.21 to 2.83 Å away), and lies 1.4 Å off the site, and one Ge atom has moved 0.8 Å off its site. At a charge of +4, it has 3 O at 1.69 to 1.74 Å, where O had 3 Ge at 1.87 to 1.92 Å (of which 3 Ge are now 2.83 to 3.08 Å away), and lies 1.4 Å off the site, and one Ge atom has moved 1.5 Å away from the defect's site. At a charge of +6, it has 6 O at 1.67 to 1.87 Å, where O had 3 Ge at 1.87 to 1.92 Å (of which 3 Ge are now 2.56 to 2.83 Å away), and lies 1.6 Å off the site, and one O atom has moved 2.9 Å towards the defect's site.", "The defect's own relaxation in DD-RSH-CAM gained 0.22 eV at +6, 0.20 eV at +5, 0.27 eV at +4, 0.14 eV at +3, 0.15 eV at +2, 0.12 eV at +1 and 0.15 eV at 0. With self-interaction taken out, the study in r²SCAN traps an electron 0.79 eV from the conduction-band bottom, at a charge of +1. Methods can differ by half an eV or more on such a carrier, even on one structure.", "The following capture's numbers are only for information, and aren't settled, since one of its two states isn't counted as stable. At a charge of +5 the defect can capture an electron from the conduction-band bottom, which frees 2.82 eV. Of that relaxation, 0.44 eV is the correction for the cell's size, mostly for the ions' polarisation beyond it. The motion and its forces are only those within the cell. An atom moves by 1.5 Å or more, even to the nearest copy of the final structure. By the forces that set off that motion, the phonons' mean energy is 51 meV, and so the Huang–Rhys factor is 29. That makes the band 0.65 eV wide at half its height in the cold, and 0.75 eV at 300 K. The two states' parabolas cross 0.29 eV up, which is the classical barrier to capture without light. Any error in DD-RSH-CAM's gap passes into these energies. This capture is at the level (+5/+4), 2.38 eV above the valence-band top and 2.82 eV below the conduction-band bottom. That isn't among the levels above, since the state at a charge of +5 misses being stable by 0.30 eV where it comes nearest. In that state, with one unpaired electron and 36% of the atoms' spin on one Ge, it has 6 O at 1.67 to 1.88 Å, where O had 3 Ge at 1.87 to 1.92 Å (of which 3 Ge are now 2.55 to 2.83 Å away), and lies 1.6 Å off the site, and one O atom has moved 2.9 Å towards the defect's site.", "At a charge of +6 the correction for the cell's size is 4.5 eV. It takes the charge as a point, and hasn't been tested here at so high a charge, so what rests on that state is less sure than usual.", "In our tests on oxides of Zn, Cd or main-group metals, DD-RSH-CAM's gap was usually wider than the measured one, in nine of them by 0.7 eV on average. So this gap may be too wide, and levels may lie nearer one edge or both than is given."]}, "run_times": ["HSE06 single point, with a search for lower states, in our DFT code, 2 runs (96 atoms): 311 to 489 s each on 8 vCPUs (AMD EPYC).", "HSE06 relaxation, with a search for lower states, in our DFT code, 9 runs (96 atoms): 208 to 4,342 s each on 8 vCPUs (AMD EPYC, Intel Xeon).", "HSE06 band edges of the host in our DFT code (6 atoms): 5 s on 16 vCPUs (AMD EPYC).", "HSE06 relaxation of the host's own cell in our DFT code (6 atoms): 18 s on 8 vCPUs (AMD EPYC).", "HSE06 band edges of the host in our DFT code (6 atoms): 11 s on 8 vCPUs (AMD EPYC).", "DD-RSH-CAM single point, with a search for lower states, in our DFT code, 2 runs (96 atoms): 187 to 430 s each on 8 vCPUs (AMD EPYC).", "DD-RSH-CAM relaxation, with a search for lower states, in our DFT code, 9 runs (96 atoms): 293 to 7,506 s each on 8 vCPUs (AMD EPYC, Intel Xeon).", "DD-RSH-CAM band edges of the host in our DFT code (6 atoms): 8 s on 16 vCPUs (AMD EPYC).", "DD-RSH-CAM relaxation of the host's own cell in our DFT code (6 atoms): 23 s on 8 vCPUs (AMD EPYC).", "DD-RSH-CAM band edges of the host in our DFT code (6 atoms): 26 s on 8 vCPUs (AMD EPYC).", "HSE06 single point of a reference in our DFT code, 2 runs (2 atoms): 10 to 11 s each on 8 vCPUs (AMD EPYC).", "r²SCAN single point, with a search for lower states, in our DFT code, 5 runs (96 atoms): 49 to 167 s each on 8 vCPUs (AMD EPYC, Intel Xeon).", "r²SCAN single point of a reference in our DFT code, 2 runs (2 atoms): 3 to 9 s each on 8 vCPUs (AMD EPYC).", "G₀W₀ of the host in our DFT code (6 atoms): 15 s on 16 vCPUs (Intel Xeon).", "G₀W₀ of a doped supercell in our DFT code, 3 runs (96 atoms): 96 to 168 s each on 16 vCPUs (Intel Xeon)."]}